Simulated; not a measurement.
{"formula": "InTaF6", "space_group": "P1", "property": "second-order optical susceptibility", "method": {"name": "r²SCAN perturbation theory to third order, for the electrons at low frequency with the ions held", "program": "The DFT code, with our own scripts for the figures over directions", "known_error": "In our tests on 17 crystals with gaps over 1.5 eV in r²SCAN, a main entry was typically 15% from the one measured with infrared light and at worst 3 times it, in NaNO₂, and small entries were far rougher."}, "notes": ["The response has local fields but no excitons, and keeps r²SCAN's own gap, which is about 4.4 eV on its k-mesh, though a mesh can miss the band edges.", "d is half of χ⁽²⁾, in Voigt's notation with x along a and y in the plane of a and b. Symmetry, and Kleinman's at low frequency, gives the entries that aren't listed, and all change sign in the inverted crystal.", "A powder's d is Kurtz and Perry's root mean square over orientations, which ignores phase matching. The largest d is a size, without its sign.", "Miller's ratio is the powder's d over the cube of the mean linear susceptibility.", "The values leave out spin–orbit coupling.", "The remaining notes are on the crystal's structure and ground state.", "The gap of a halide in r²SCAN is typically 25 to 35% too narrow, by our tests.", "With spin–orbit coupling a gap in r²SCAN is usually too narrow, so it needn't be nearer the real one than the gap without."], "caution": "Some of these results are doubtful; see the notes after them.", "structure": {"cell": {"a": 5.101, "b": 5.101, "c": 5.106, "alpha": 95.93, "beta": 95.88, "gamma": 95.68}, "sites": [["In", "1a", 0, 0, 0], ["Ta", "1a", 0.5097, 0.5145, 0.4759], ["F", "1a", 0.1985, 0.3135, 0.5531], ["F", "1a", 0.3128, 0.6034, 0.1644], ["F", "1a", 0.4264, 0.8262, 0.6745], ["F", "1a", 0.597, 0.2031, 0.2762], ["F", "1a", 0.7113, 0.4345, 0.787], ["F", "1a", 0.8211, 0.7119, 0.3859]], "relaxed_in": "r²SCAN", "starting_structure": "a guess, made by putting other elements into another crystal's structure, and relaxing or resizing it with learned potentials"}, "values": {"powder_d_pm_per_V": 0.15, "largest_d_with_pump_and_harmonic_polarised_alike_pm_per_V": 0.26, "light_polarised_for_that_d": "at θ = 80° from z and φ = 99° from x", "d_pm_per_V": {"d22": -0.23, "d33": 0.23, "d31": -0.08, "d16": 0.07, "d32": -0.07, "d12": 0.06, "d13": -0.05, "d23": 0.03, "d11": 0.02, "d14": 0.0}, "refractive_indices_for_light_polarised": {"at θ = 40° from z and φ = −129° from x": 1.63, "at θ = 88° from z and φ = 139° from x": 1.632, "at θ = 50° from z and φ = 48° from x": 1.66}, "miller_ratio_pm_per_V": 0.031}, "ground_state": {"method": "r²SCAN", "program": "dft", "energy_above_hull_meV_per_atom": 0, "magnetic_order": "none"}, "notes_on_the_results": {"notes": ["A polar vibration, at 6 cm⁻¹, is too near zero to tell whether the crystal would distort."]}, "run_times": {"this_property": ["r²SCAN DFPT Raman tensors and χ⁽²⁾ with their ground state (8 atoms, 3×3×3 k-mesh, 4×4×4 k-mesh for the density and further k-points of its own for the field's response): 26 s on 16 vCPUs (AMD EPYC)."]}}